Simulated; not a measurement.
{"formula": "Y4SiSe3", "space_group": "Cmmm", "property": "optical response and colour of a metal", "method": {"name": "r²SCAN", "program": "dft", "known_error": "In our tests on 21 metals, its reflectance near 633 nm missed the measured one by 4 percentage points in the median, but by 19 to 28 in copper, TiN and AuAl₂, and in an earlier test by 38 in VN."}, "notes": ["The spectrum is that of independent particles, without local fields or spin–orbit coupling. The free electrons' damping isn't calculated, but taken as 0.1 eV. The transitions between bands are smeared by 0.1 eV, and their lifetimes, which would smooth peaks and dips, are left out.", "A reflectance is a flat surface's at normal incidence, and the colour is that of its mirror reflection in daylight. They and ε are means over polarisations. The film is free-standing and has that mean ε, and the sunlight is AM1.5G. The sphere is far smaller than the wavelength, and a value for a range is a mean over photon energy. The dip is the lowest clear local minimum from 390 to 750 nm, and its place is only rough.", "The lowest plasmon is taken as the first energy at which ε₁ rises through zero with an ε₂ under 2, or under 5 if that zero is sharp. The strongest peak of energy loss can lie far higher. Over 8 eV ε₁ often grazes zero, so the plasmon can be many eV wide, and another zero could have counted. Its energy hasn't been tested against measurement."], "structure": {"cell": {"a": 8.235, "b": 11.598, "c": 4.088}, "sites": [["Y", "4g", 0.2636, 0, 0], ["Y", "4j", 0, 0.259, 0.5], ["Si", "2c", 0.5, 0, 0.5], ["Se", "2d", 0, 0, 0.5], ["Se", "4e", 0.25, 0.25, 0]], "relaxed_in": "r²SCAN", "starting_structure": "a calculated one from the Alexandria database"}, "values": {"unscreened_plasma_energy_of_free_electrons_eV": 4.18, "least_unscreened_plasma_energy_over_polarisations_eV": 4.03, "polarisation_of_plasmon_and_onset": "none, as they are those of the mean ε", "lowest_plasmon_eV": 16.65, "interband_onset_eV": null, "reflectance_percent": {"450 nm": 26, "550 nm": 29, "633 nm": 26, "650 nm": 25}, "permittivity_at_633_nm": {"ε1": 4.1, "ε2": 5.7}, "dip_in_reflectance": {"wavelength_nm": 720, "reflectance_percent": 21}, "interband_ε2": {"0.5 eV": 9.6, "0.75 eV": 8.9, "1 eV": 4.6, "1.25 eV": 3.5, "1.5 eV": 3.2, "2 eV": 5.8, "3 eV": 6.1, "5 eV": 6.5}, "colour_CIELAB": {"L*": 60, "a*": -3, "b*": 3, "C*": 4}, "sunlight_absorbed_by_an_opaque_piece_percent": 57, "daylight_through_a_10_nm_film_percent": 54, "width_of_hyperbolic_range_eV": 0.0, "absorption_of_a_small_sphere_in_water_um2_per_um3": {"400 to 700 nm": 18, "700 to 1350 nm": 19}, "mean_interband_ε2_from_800_to_2500_nm": 5.6}, "ground_state": {"method": "r²SCAN", "program": "dft", "energy_above_hull_meV_per_atom": 3, "magnetic_order": "none"}, "notes_on_the_results": {"notes": ["The free electrons' plasma energy is 4.18 eV (4.0 along a, 4.2 along b and 4.3 along c). The mean ε₁ first rises through zero at 1.54 eV, but with an ε₂ of 3.8 that is too damped to count as a plasmon. With such a loss a zero counts only if its width is under a fifth of its energy, and this one's width is 0.54 eV. The lowest zero that is sharp, or has little loss, is the plasmon at 16.65 eV. By axis, the lowest plasmons are: 1.46 eV along a, none under 8 eV (a zero at 1.55 eV is too damped) along b and none under 8 eV (a zero at 1.67 eV is too damped) along c.", "Up to 8 eV, the mean ε₂ of the transitions between bands has local peaks of 6.5 at 2.3 eV and 8.8 at 5.5 eV. It is already over 1 at 0.3 eV, the lowest energy that is looked at, so no onset is given. A clear window, in which it stays under 1 just above the plasmon, is looked for only where the plasmon lies under 5 eV.", "At 633 nm, depending on the polarisation, it reflects 29% along a, 25% along b and 25% along c, a contrast of 4 points.", "Between 0.5 and 5 eV, a small sphere of it in water absorbs with its most prominent peak at 1.36 eV, where its cross-section for each volume is 37 μm² per μm³ and ε is −2.3 + 2.9i for the polarisation that absorbs most. The sphere's plasmon needs ε₁ near −3.5 and a small ε₂.", "From 6.47 eV to 7.48 eV, ε₁ is negative for one polarisation and positive for another, and that is the widest of several such stretches. But to count as hyperbolic it has to be larger in size than ε₂ in both, and no such range is 0.05 eV wide. Within that stretch it comes nearest at 7.33 eV, where ε is −0.44 + 6.4i along a, 0.49 + 6.3i along b and −0.47 + 6.1i along c."]}, "run_times": {"this_property": ["r²SCAN single point with independent-particle optics (8 atoms, 324 k-points, 124 bands, k·p interpolation between the k-points): 1.8 min on 4 vCPUs (AMD EPYC)."]}}